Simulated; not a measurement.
{"formula": "MnGaGe", "space_group": "P4/nmm", "property": "pair of antisites", "of": {"defect": "Ga and Ge on each other's sites", "charge": 0}, "method": {"name": "r²SCAN supercell, relaxed in a fixed cell", "program": "dft", "known_error": "It wasn't checked against measurement; in seven tests a larger cell changed it by up to 0.34 eV, and may change it by more where the two atoms aren't neighbours or leave their sites."}, "notes": ["Two nearby atoms of unlike elements, from among Ga, Ge and Mn, were exchanged in an antiferromagnetic supercell of 48 atoms that repeats every 10.0 Å, and all atoms were relaxed in the fixed cell.", "The remaining notes are on the crystal's structure and ground state.", "r²SCAN can give a metal moments that are too large, or that the real one lacks, and can choose the wrong order.", "r²SCAN's large moments on Mn made several metals' volumes over 5% too large in our tests."], "values": {"energy_to_exchange_two_nearby_atoms_eV": 0.19}, "structure": {"origin_choice": 2, "cell": {"a": 4.055, "c": 5.904}, "sites": [["Mn", "2a", 0.75, 0.25, 0], ["Ga", "2c", 0.25, 0.25, 0.2995], ["Ge", "2c", 0.25, 0.25, 0.7227]], "relaxed_in": "r²SCAN", "starting_structure": "a calculated one from the Materials Project"}, "ground_state": {"method": "r²SCAN", "program": "dft", "energy_above_hull_meV_per_atom": 41, "magnetic_order": "antiferromagnetic"}, "notes_on_the_results": {"notes": ["The cheapest pair is Ga–Ge (2.50 Å), whose exchange takes 0.19 eV.", "The mean distance to the atoms that were nearest to each site goes from 2.65 to 2.61 Å with Ge on Ga's site (4 Mn and 1 Ga) and from 2.58 to 2.62 Å with Ga on Ge's site (4 Mn and 1 Ge).", "A learned potential (PET-OMat) gave DFT its first guesses, and found no other low minimum by pushing the atoms around this pair, leaving aside any in which it goes back. Also relaxed: Ga–Ge (2.87 Å), 0.10 eV higher. Further pairs were relaxed only with that potential, which puts Ga–Mn (2.69 Å) and Ge–Mn (2.61 Å) higher, though it can misrank them."]}, "run_times": {"this_property": ["The learned potential PET-OMat, relaxations of a supercell with an antisite pair (48 atoms, 4 defect positions): 16 s on 16 vCPUs (Intel Xeon).", "r²SCAN relaxation in a fixed cell, 3 runs (48 atoms, 3×3×3 k-mesh, spin-polarised): from 58 s (3 steps) to 2.1 min (4 steps) on 16 vCPUs (AMD EPYC), summing to 4.3 min.", "r²SCAN single point, 2 runs (6 atoms, spin-polarised): 14 s (216 k-points) and 45 s (1,536 k-points) on 4 vCPUs (AMD EPYC).", "r²SCAN single point, 2 runs (48 atoms, 192 k-points, spin-polarised): 4.7 to 9.7 min each on 16 vCPUs (AMD EPYC).", "Together these used 5.1 vCPU-hours.", "Its runs, timed or not, include those on the perfect crystal."]}}